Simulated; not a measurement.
{"formula": "NbCr4Sn", "space_group": "F-43m", "property": "plasma frequency and Fermi velocity", "method": {"name": "r²SCAN", "program": "The DFT code and BoltzTraP2 26.3.1", "known_error": "In our tests on 28 metals, its plasma frequencies missed the measured ones by 13% in the median and were mostly too high, most of all in the magnets Fe and FeSn, at 1.7 and 2.6 times the measured."}, "notes": ["BoltzTraP2 interpolated the bands from 104 irreducible k-points. The sums over the Fermi surface are at 300 K, without spin–orbit coupling. The plasma frequency is Drude's, unscreened. All electrons are taken to have one mean free path λ, which isn't calculated. Correlations that make electrons heavier are left out.", "The remaining notes are on the crystal's structure and ground state.", "r²SCAN puts the magnetic metals Cr, Fe and Co too low in energy beside many of their compounds, so one that has been made can seem unstable, most of all where that element is among its competing phases."], "values": {"plasma_frequency_eV": 4.38, "rms_fermi_velocity_1e5_m_per_s": 4.3, "resistivity_times_mean_free_path_1e-16_ohm_m2": 11.2}, "structure": {"cell": {"a": 6.921}, "sites": [["Nb", "4a", 0, 0, 0], ["Cr", "16e", 0.6251, 0.6251, 0.6251], ["Sn", "4c", 0.25, 0.25, 0.25]], "relaxed_in": "r²SCAN", "starting_structure": "a calculated one from the Alexandria database"}, "ground_state": {"method": "r²SCAN", "program": "dft", "energy_above_hull_meV_per_atom": 272, "magnetic_order": "none"}, "notes_on_the_results": {"notes": ["On their own k-mesh, these sums have 0.55 states per eV and atom at the Fermi level."]}, "run_times": {"this_property": ["r²SCAN single point with band energies, 3 runs (6 atoms, 8×8×8 k-mesh): from 11 s (bands at 45 k-points) to 35 s (bands at 320 k-points) on 4 vCPUs (Intel Xeon), summing to 65 s.", "BoltzTraP2, band interpolation and Boltzmann transport, 2 runs (6 atoms, 6 bands): 4 s (45 irreducible k-points) and 4 s (104 irreducible k-points) on 4 vCPUs (Intel Xeon).", "Together these used 4.9 vCPU-minutes."]}}